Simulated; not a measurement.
{"formula": "Li2ZnSnSe4", "space_group": "Pc", "property": "an insulator's gap by GW with its levels iterated, and r²SCAN's screening held", "method": {"name": "evGW₀, starting from the crystal as relaxed in r²SCAN", "program": "VASP 6.6.1; our DFT code", "as_run": ["evGW₀, by VASP on top of our DFT code's G₀W₀, on the structure that r²SCAN relaxed in our DFT code, without spin–orbit coupling or phonons. The levels in G are iterated, while the orbitals and the screening stay r²SCAN's."], "by_quantity": ["band gap, least direct gap: evGW₀"], "in_general": "The quasiparticle levels are put back into the Green's function until they reproduce themselves, while the orbitals and the screening stay r²SCAN's. That suits s and p semiconductors, and fails where r²SCAN's bands are poor. Spin–orbit coupling and phonons are left out. On nine simple solids it missed measured gaps, with phonons' effect removed, by 0.1 eV on average and 0.4 at worst. Our DFT code calculates the first step and VASP the further cycles. Our own scripts extrapolate the first step in plane waves and k-points, add the cycles' change, and interpolate onto denser bands."}, "notes": ["evGW₀, by VASP on top of our DFT code's G₀W₀, on the structure that r²SCAN relaxed in our DFT code, without spin–orbit coupling or phonons. The levels in G are iterated, while the orbitals and the screening stay r²SCAN's."], "values": {"band_gap_by_evGW₀_in_eV": 3.29, "least_direct_gap_by_evGW₀_in_eV": 3.29}, "structure": {"cell": {"a": 6.732, "b": 7.068, "c": 10.738, "beta": 128.78}, "sites": [["Li", "2a", 0, 0.1598, 0], ["Li", "2a", 0.2534, 0.335, 0.755], ["Zn", "2a", 0.7475, 0.3249, 0.2509], ["Sn", "2a", 0.4995, 0.1729, 0.5028], ["Se", "2a", 0.1166, 0.1822, 0.4982], ["Se", "2a", 0.382, 0.3277, 0.2515], ["Se", "2a", 0.6275, 0.1673, 0.0086], ["Se", "2a", 0.8689, 0.3455, 0.7507]], "relaxed_in": "r²SCAN", "starting_structure": "a measured one from the Crystallography Open Database"}, "notes_on_the_results": {"notes": ["Band gap by evGW₀: 3.29 eV, direct, at Γ.", "Between the two edge states r²SCAN gives a gap of 2.07 eV, one step of GW from it gives 3.11 and evGW₀ gives 3.29.", "One step keeps only the share Z of the correction, 0.77 at the top and 0.79 at the bottom, and iterating the levels restores part of the rest.", "Convergence: the first step is our DFT code's, extrapolated in its k-mesh and basis, with a remainder that is fitted to higher cutoffs in small cells. What the cycles add to it is VASP's, on 4 k-points with the screening cut off at 100 eV. The numerical error is about ±0.08 eV, its largest part from the first step's extrapolations.", "Spin–orbit coupling narrows r²SCAN's gap by 0.10 eV, which isn't included."], "on_the_method": {"caveats": ["The numerical error is about ±0.08 eV, its largest part from the first step's extrapolations."], "uncertainty_of_the_calculation": {"band gap": "0.08 eV"}}}, "run_times": {"this_calculation": ["Our DFT code, G₀W₀@r²SCAN quasiparticle energies with their ground state, 3 runs (16 atoms): from 20 s (2 k-points, 2,029 bands, 165 eV screening cutoff) to 56 s (16 k-points, 1,000 bands, 100 eV screening cutoff) on 16 vCPUs (AMD EPYC), summing to 1.7 min.", "Our DFT code, G₀W₀@r²SCAN quasiparticle energies with their ground state, 2 runs (16 atoms, 2 k-points): 12 s (1,000 bands, 100 eV screening cutoff) and 21 s (1,085 bands, 105 eV screening cutoff) on 4 vCPUs (AMD EPYC).", "Our DFT code, G₀W₀@r²SCAN quasiparticle energies with their ground state (16 atoms, 2 k-points, 3,904 bands, 260 eV screening cutoff): 26 s on 60 vCPUs (AMD EPYC).", "Our DFT code, r²SCAN single point with band energies (16 atoms, 36 k-points, bands at 3 k-points): 34 s on 4 vCPUs (Intel Xeon).", "Our DFT code, r²SCAN+SOC single point with band energies (16 atoms, 36 k-points, with a search for the band edges over many further k-points): 34 s on 16 vCPUs (AMD EPYC)."]}}